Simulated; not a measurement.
{"formula": "C4H14Br4N2Sn", "space_group": "P2_1/c", "property": "relaxed structure and formation energy", "method": {"name": "r²SCAN+rVV10", "program": "dft", "known_error": "On molecular and organic crystals with hydrogen in our tests, none with a Hubbard U, it put 14 formation energies 0.1 eV per atom below their measured enthalpies, and made volumes 5% too small, on average. Its competing phases and elements may have used any of our builds. Put on one zero, their energies agreed within 0.13 meV per atom in nine of ten, but about one magnetic run in fifty ended in another state."}, "notes": ["The values with spin–orbit coupling rest on a further run, with no atom moved. All the others leave it out.", "The hull is built from a list of measured and predicted phases of these elements, in the same method. Most of those were relaxed by a learned potential and then loosely by DFT, which in a few left the potential's cell as it was.", "The formation energy leaves out zero-point energy, which matters with so much hydrogen, and in our tests those of compounds rich in N–H bonds lay 0.06 to 0.19 eV per atom below their measured enthalpies.", "The cohesive energy is relative to free atoms, and not to free molecules.", "An organic compound can lie far above the hull and still keep, since its bonds change only over high barriers.", "The groups are judged by their atoms' distances, and leave out bonds to metals.", "A label such as H1 counts that element's sites, in the structure's order.", "Our list of phases has no other structure of this formula, so none was compared.", "In a crystal of molecules, the gap in r²SCAN+rVV10 was typically 35 to 45% narrower than by G₀W₀ in our tests."], "values": {"formation_energy_eV_per_atom": -0.359, "energy_above_hull_meV_per_atom": 106, "cohesive_energy_eV_per_atom": 3.66, "band_gap_eV": 2.98, "gap_is_direct": false, "least_direct_gap_eV": 3.09, "density_g_per_cm3": 2.81, "volume_Å3_per_atom": 12.49, "magnetic_order": "none", "formation_energy_with_spin_orbit_eV_per_atom": -0.358, "band_gap_with_spin_orbit_eV": 2.95, "least_direct_gap_with_spin_orbit_eV": 3.06, "covalent_groups_of_non_metals_per_formula_unit": {"C2H7N": 2}, "dimensions_of_bonding": 0, "is_polar": false, "nearest_neighbours_Å": {"N–H": 1.03, "H–C": 1.09, "N–Sn": 2.26, "H–Br": 2.49, "Sn–Br": 2.6}, "neighbours": {"N": "1 H at 1.03 Å, 2 C at 1.48 Å (C–N–C 111°) and 1 Sn at 2.26 Å", "H1, H2, H3, H4, H5 and H7": "1 C at 1.09 Å", "H6": "1 N at 1.03 Å, facing 1 Br at 2.49 Å (N–H···Br 141°)", "Sn": "2 N at 2.26 Å (180° apart) and 4 Br (2 at 2.60 and 2 at 2.61 Å) [SnN₂Br₄ octahedron, angles 86 to 94°]", "C1 and C2": "3 H at 1.09 Å and 1 N at 1.48 Å", "Br1": "1 Sn at 2.60 Å", "Br2": "1 H at 2.49 Å (bonded to another atom) and 1 Sn at 2.61 Å"}, "lowest_mixture_of_other_formulas": [{"formula": "NH4Br", "space_group": "P-43m", "share_of_atoms": 0.48, "formation_energy_eV_per_atom": -0.6, "structure_is_from": "the Materials Project"}, {"formula": "CH4", "space_group": "I-43m", "share_of_atoms": 0.3, "formation_energy_eV_per_atom": -0.258, "structure_is_from": "the Materials Project"}, {"formula": "SnBr2", "space_group": "Pnma", "share_of_atoms": 0.12, "formation_energy_eV_per_atom": -0.832, "structure_is_from": "the Materials Project"}, {"formula": "C", "share_of_atoms": 0.1}], "energy_above_that_mixture_meV_per_atom": 106}, "measured": ["Measured at 298 K: a = 6.592 Å, b = 12.029 Å, c = 8.326 Å and β = 96.11° (Acta Crystallographica E, 2002; COD 2201500). The relaxed volume is 4.8% smaller. In the measured cell, the relaxed fractional coordinates put every atom but H within 0.13 Å of its measured place, and every H within 0.36 Å. A measured place of H is often rough, above all where it was found with X-rays, which hardly see H and put it too near the atom that it is bonded to.", "Measured: volume 13.13 Å³/atom (298 K, diffraction)."], "structure": {"cell": {"a": 6.492, "b": 11.888, "c": 8.13, "beta": 95.46}, "sites": [["N", "4e", 0.2581, 0.078, 0.1687], ["H", "4e", 0.1204, 0.1115, 0.3878], ["H", "4e", 0.1809, 0.2497, 0.1702], ["H", "4e", 0.2163, 0.528, 0.8713], ["H", "4e", 0.3187, 0.2062, 0.0015], ["H", "4e", 0.3921, 0.0858, 0.4142], ["H", "4e", 0.3799, 0.0305, 0.1367], ["H", "4e", 0.4515, 0.22, 0.2022], ["Sn", "2a", 0, 0, 0], ["C", "4e", 0.2453, 0.0604, 0.3474], ["C", "4e", 0.305, 0.1966, 0.1332], ["Br", "4e", 0.1652, 0.6914, 0.5926], ["Br", "4e", 0.2518, 0.0124, 0.7686]], "relaxed_in": "r²SCAN+rVV10", "before_relaxation": {"source": "a measured one from the Crystallography Open Database", "space_group": "P2_1/c", "cell": {"a": 6.592, "b": 12.029, "c": 8.326, "beta": 96.11}, "sites": [["N", "4e", 0.2523, 0.072, 0.1709], ["H", "4e", 0.1171, 0.0833, 0.3776], ["H", "4e", 0.1892, 0.2359, 0.1551], ["H", "4e", 0.2411, 0.5271, 0.8665], ["H", "4e", 0.348, 0.1983, 0.0387], ["H", "4e", 0.3559, 0.0851, 0.4081], ["H", "4e", 0.3651, 0.0337, 0.1488], ["H", "4e", 0.4155, 0.2115, 0.224], ["Sn", "2a", 0, 0, 0], ["C", "4e", 0.2406, 0.0515, 0.3464], ["C", "4e", 0.306, 0.1898, 0.1449], ["Br", "4e", 0.1604, 0.6895, 0.5803], ["Br", "4e", 0.248, 0.0183, 0.7807]]}}, "notes_on_the_results": {"notes": ["DFT reaches this structure both by itself and after a learned potential has taken the relaxation's first steps. No distortion of lower symmetry was looked for, except any that an order of spins or orbitals brings, so the crystal may be unstable against one.", "The strongest bonds, judged by their lengths, form separate SnC₄N₂H₁₄Br₄ groups, and the shortest contact between those is H–Br at 2.49 Å. Between atoms other than H it is N–Br at 3.35 Å.", "The formation energy is relative to N₂ molecules, H₂ molecules, grey Sn, graphite and solid Br₂.", "The relaxed crystal is itself among the listed phases, one from the Materials Project, and the Materials Project or the COD lists a sample in its space group.", "No moments survive from a start with parallel spins.", "The band gap is indirect, from the zone-boundary point k = (0.5, 0, 0) to a point near k = (0.21, 0.03, −0.51). The least direct gap lies at a point near k = (0.2, 0, −0.47). Here k is in the reciprocal axes of the conventional cell."]}, "run_times": {"relaxation_and_ground_state": ["The learned potential PET-MAD, first guess at the structure, which DFT may not use (50 atoms): 25 s on 4 vCPUs (AMD EPYC).", "r²SCAN+rVV10 single point, 3 runs (50 atoms): from 6 s (12 k-points) to 13 s (20 k-points, spin-polarised) on 16 vCPUs (AMD EPYC), summing to 31 s.", "r²SCAN+rVV10 relaxation, 4 runs (50 atoms): from 7 s (12 k-points, 3 steps) to 30 s (18 k-points, 10 steps) on 16 vCPUs (AMD EPYC), summing to 74 s.", "r²SCAN+rVV10 single point with band energies, 3 runs (50 atoms, 18 k-points): from 13 s (bands at 30 k-points) to 23 s (bands at 70 k-points) on 16 vCPUs (AMD EPYC), summing to 52 s.", "r²SCAN+rVV10+SOC single point with band energies (50 atoms, 12 k-points, bands at 13 k-points): 18 s on 16 vCPUs (AMD EPYC).", "Together these used 48 vCPU-minutes."]}}